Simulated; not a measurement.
{"formula": "Ca2Rh4ZnGa3", "space_group": "P-4m2", "property": "Bader charges", "method": {"name": "r²SCAN, with Bader's analysis of the density", "program": "our DFT code", "known_error": "In our tests on over 100 crystals, our DFT code's and VASP's mean charges of an element differed by 0.01 e in the median, and by about 0.3 e at most, in perchlorates, where our DFT code's match a calculation with all the electrons."}, "notes": ["Sites are numbered by element in the order of the structure's list, and are given only where an element's atoms differ by 0.05 e or more.", "A Bader charge is not an oxidation state: in a salt it's usually smaller, and in an alloy it also counts how the atoms share the space.", "Our own script averages the atoms' charges, and gives any maximum of the density on a bond between two like atoms of a non-metal or metalloid to those atoms.", "Electrons between the atoms, as in an electride, count as an atom's unless the density has a maximum there."], "structure": {"cell": {"a": 4.272, "c": 9.841}, "sites": [["Ca", "2g", 0, 0.5, 0.2407], ["Rh", "1a", 0, 0, 0], ["Rh", "1b", 0.5, 0.5, 0], ["Rh", "2g", 0, 0.5, 0.6265], ["Zn", "1c", 0.5, 0.5, 0.5], ["Ga", "1d", 0, 0, 0.5], ["Ga", "2g", 0, 0.5, 0.8755]], "relaxed_in": "r²SCAN", "starting_structure": "a calculated one from the Alexandria database"}, "values": {"mean_charges_e": {"Ca": 1.44, "Rh": -0.95, "Zn": 0.19, "Ga": 0.25}, "charges_of_unlike_sites_e": {"Rh1": -0.83, "Rh2": -0.83, "Rh3": -1.08}, "mean_basin_volumes_Å3": {"Ca": 13.6, "Rh": 22.6, "Zn": 14.9, "Ga": 15.7}}, "ground_state": {"method": "r²SCAN", "program": "our DFT code", "energy_above_hull_meV_per_atom": 28, "magnetic_order": "none"}, "run_times": {"this_property": ["Our DFT code, r²SCAN single point with Bader charges (10 atoms, 486 k-points): 46 s on 4 vCPUs (AMD EPYC)."]}}